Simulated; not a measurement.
{"formula": "Cs2MnAuBr6", "space_group": "I4/mmm", "property": "band gap", "method": {"name": "HSE06, without phonons or spin–orbit coupling, but for the values that name the coupling", "program": "dft", "known_error": "We have no test on such magnets, and in our tests on 44 magnetic insulators of 3d metals HSE06 missed the measured gap by 0.7 eV on average."}, "notes": ["The least direct gap is taken within one spin.", "HSE06's band edges were sought on its k-mesh, at points where the ground state's bands lie at or near their edges, and where its own levels pointed to a narrower gap. So a place that symmetry doesn't fix is usually taken from those bands, and is only rough.", "HSE06 can hold up moments and open a false gap in a compound that is really a metal, as many with one d electron or a mixed valence are.", "That is with the moments along c, and is only an estimate, since a magnet's band edges may be other states in the two methods.", "Coordinates of k are in the reciprocal axes of the conventional cell.", "The remaining notes are on the crystal's structure and ground state.", "r²SCAN+U+rVV10 can choose the wrong magnetic order, or give one to a crystal that really has none."], "caution": "The crystal's structure or ground state is in some doubt; see the notes after the results.", "structure": {"cell": {"a": 7.519, "c": 11.29}, "sites": [["Cs", "4d", 0, 0.5, 0.25], ["Mn", "2a", 0, 0, 0], ["Au", "2b", 0, 0, 0.5], ["Br", "4e", 0, 0, 0.2219], ["Br", "8h", 0.2563, 0.2563, 0]], "relaxed_in": "r²SCAN+U+rVV10 (U = 1.7 eV on Mn)", "starting_structure": "a calculated one from the Alexandria database"}, "values": {"band_gap_eV": 0.88, "gap_type": "indirect", "valence_top_at": "near k = (0.29, 0, 0)", "conduction_bottom_at": "near k = (0.5, 0, 0.05)", "least_direct_gap_eV": 1.02, "least_direct_gap_at": "near k = (0.43, 0, 0)", "band_gap_with_spin_orbit_eV": 0.9, "sizes_of_the_largest_moments_within_atomic_spheres_μB": {"Mn": 4.35, "Au": 0.32}}, "ground_state": {"method": "r²SCAN+U+rVV10", "program": "dft", "energy_above_hull_meV_per_atom": 63, "band_gap_eV": 0.45, "band_gap_with_spin_orbit_eV": 0.46, "magnetic_order": "ferrimagnetic"}, "notes_on_the_results": {"notes": ["At their nearest, the two edges' k-points lie 0.18 Å⁻¹ apart.", "Both edges belong to the majority spin.", "The gap with spin–orbit coupling is HSE06's, plus the 0.02 eV that the coupling adds to the gap in r²SCAN+U+rVV10 on this structure.", "The remaining notes are on the crystal's structure and ground state.", "The crystal's relaxation moved far from the starting structure."]}, "run_times": {"this_property": ["HSE06 single point with band energies, 2 runs (10 atoms, 3×3×3 k-mesh, bands at 5 k-points, spin-polarised): 44 to 76 s each on 16 vCPUs (Intel Xeon).", "PBEsol+U single point, 2 runs (10 atoms, 2×2×2 k-mesh, spin-polarised): 12 s each on 4 vCPUs (Intel Xeon).", "PBEsol+U search for the lowest filling of the orbitals (10 atoms, 2×2×2 k-mesh, spin-polarised, light settings): 12 s on 4 vCPUs (Intel Xeon).", "Together these used 34 vCPU-minutes."]}}